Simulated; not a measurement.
{"step": "Ru(acac)2(CO)2* → Ru(acac)(CO)2* + acac*", "covered_by": "O*, 8 in the cell, or 5.0 a nm²", "abbreviations": {"acac": "acetylacetonate, C5H7O2"}, "face": "Ru(0001)", "about": "Part of a network of reactions for the thermal atomic layer deposition of Ru on itself. The slab was cut from the crystal at rev-vdW-DF2's lattice (a = 2.711, c = 4.276 Å), and is 6.4 Å thick, with its lowest 50% of atoms held. In rev-vdW-DF2's tests of this slab with Cl, CO and an adatom, a finer k-mesh than the energies' moved an energy of adsorption by up to 0.01 eV (0.5%), a wider cell (where the site was the same) by 0.01 eV (0.6%), and more held layers by 0.07 eV (3.3%), where the percentages are of those energies' mean size.", "method": "Plane-wave PAW DFT in our DFT code. rev-vdW-DF2 made the structures and vibrations, from starts that learned potentials proposed, and r²SCAN+rVV10, optB88-vdW and RPBE are single points on those structures. optB88-vdW is close kin to rev-vdW-DF2, so their agreement shows little. RPBE has no dispersion, so it binds large fragments too weakly, to the slab and to each other. A star marks what is adsorbed. Energies are electronic, with no zero-point energy unless they say so. PET-MAD ran with D3 dispersion. The slab is Ru100, with its lowest 50 atoms held, in a cell of 1.59 nm² by 27.5 Å, with a dipole correction. Its k-mesh is 2×2 shifted for structures and 3×3 shifted for energies, which are extrapolated from a Gaussian smearing of 0.2 eV. Each energy had a search for lower electronic states. rev-vdW-DF2's also tested for a magnet, and the other methods have spin only where it found one. In a bond or a structure the slab's atoms are marked (s) and the layer's (l), and z is from the slab's highest atom under the layer alone. Atoms count as bonded within 1.22 times the sum of their covalent radii plus 0.1 Å, and hollows of different stacking aren't told apart. Wavenumbers are with the slab held still, so by the reduced mass the stretch of a bond to one of its atoms is too low, by up to about half where that atom is much the lighter. The layer is held still too, so the stretch of a heavy atom's bond to one of its light atoms can be several times too low. The layer's copies are spectators, and whatever the equation names is added to them. Every structure has that same count, which stay whole on the slab but are arranged anew, and its energy is taken against the layer alone, as its own search arranged it, which needn't be the lowest way. What is added can squeeze the spectators into the rest of a small cell, which can cost more than on a wide face at this coverage. Only a metal atom that is added, bare or in a complex, may bond to spectators, and not if one of its ligands is their like. Any other bond to one counts as another species, and so as another step. Whether such a layer would form, or last at a process's temperature, isn't tested here. Each reactant and product is at its lowest found, in a cell of its own with the whole layer. But Ru(acac)2(CO)2* was sought by landing the free molecule, so a lower form may lie behind a barrier. A path may pass through such a form, and the values still count from the given one.", "the_layer_alone_in_rev-vdW-DF2": {"copies_by_their_bonds": {"O to 3 Ru": 8}}, "search": "The learned potential PET-MAD began 32 scans, tried tops in 48 further arrangements of the spectators, and refined the lowest. DFT tried 1 of its lowest paths, and a lower one may exist. Moves between sites, of the spectators too, are taken to be faster than the step.", "known_errors": ["Against 15 barriers of small molecules on Ru, Rh, Ir and NiAl, derived from measurements (three are those of functionals that match molecular beams, one of them RPBE), the mean absolute error was 0.41 eV (46% of the mean size) in rev-vdW-DF2, 0.50 (55%) in r²SCAN+rVV10, 0.35 (39%) in optB88-vdW and 0.16 (18%) in RPBE. On average rev-vdW-DF2 put the 7 from the gas 0.56 eV (77%) too low, the 5 splittings on the surface 0.29 eV (31%) too low and the 3 recombinations 0.28 eV (22%) too high. In rev-vdW-DF2, 29 differences between them of over 0.2 eV (0.87 on average) were 58% off, and 86% had the right sign. So rev-vdW-DF2 missed our pass mark (0.2 eV and 25%, with differences under 50% off and 85% right in sign). RPBE met it. Trends between faces are barely tested. No measured case had a halogen, a precursor or a large ligand, or was on Mo or a silicide.", "In all 26 whole reactions that were checked against tabulated enthalpies (of metal halides, carbonyls and RuO₄), all four methods put the way from the gaseous precursor to the film too far uphill, by a mean 1.6 to 1.9 eV a molecule (47% to 57% of the mean size). Their spread doesn't show this error, and how it's shared among the steps is unknown.", "That check is of clean faces. Among spectators only two values were checked, water's binding among O on Ru and CO's barrier to burning among O on Rh (with 0.44 of a layer, against the measured 0.5), and the mean absolute error was 0.18 eV (20% of the mean size) in rev-vdW-DF2, 0.33 (37%) in r²SCAN+rVV10, 0.18 (21%) in optB88-vdW and 0.27 (30%) in RPBE. These are too few for a pass.", "A lower arrangement may exist. A fragment that is no step's reactant has seldom had such a start.", "Of 161 random states and tops on covered faces, a search twice as long from another seed found one lower by over 0.1 eV for 29 (18%), by 1.12 eV at most, and only a higher one for 25. It found one for 1 of the 2 that had none.", "In 14 random cases with no spin in the narrower cells, VASP's r²SCAN+rVV10 gave the saddles' heights over their two ends within 0.008 eV of this program's on average (1.0% of their mean size), and 0.04 eV at worst."], "outcome": "The top is a saddle that was converged on DFT's forces, with a negative curvature along its mode. DFT relaxations from its two sides gave the structures before and after it. Those could stop at 0.05 eV/Å, so either may be a shelf and no true minimum. It's the highest point of a path of several stages, not all of which DFT followed. The reactants are still whole on both sides of this saddle, so it only changes how they're bound. A further search went on from there towards the products, and its top lies 0.13 eV lower in rev-vdW-DF2.", "top_above_the_reactants_eV": {"covered": {"rev-vdW-DF2": 0.66, "r²SCAN+rVV10": 0.76, "optB88-vdW": 0.63, "RPBE": 0.52, "range": "0.24 eV, 37% of their mean size (0.13 eV without RPBE)"}, "clean": {"rev-vdW-DF2": 0.7, "r²SCAN+rVV10": 0.76, "optB88-vdW": 0.62, "RPBE": 0.78}}, "top_above_the_free_molecule_eV": {"covered": {"rev-vdW-DF2": -1.9, "r²SCAN+rVV10": -2.55, "optB88-vdW": -1.88, "RPBE": 1.55, "range": "4.10 eV, 208% of their mean size (0.67 eV without RPBE)", "signs": "differ, but only by RPBE's"}, "clean": {"rev-vdW-DF2": -2.18, "r²SCAN+rVV10": -2.94, "optB88-vdW": -2.14, "RPBE": 1.31}}, "rates": {"about": "By transition-state theory, at kT/h over the highest in free energy of the top and the two sides, with no tunnelling, diffusion or count of equivalent paths. Where two fragments meet, a constant is per site, and is to be multiplied by both coverages. The adsorbate's atoms vibrate harmonically on a rigid slab, with imaginary modes and those under 50 cm⁻¹ raised to that, which understates the entropy of what is loosely bound. They leave out the layer's own vibrations and the entropy of its arrangements. The products apart have no energy here, so no rise to them is counted.", "°C": [200, 300, 400], "forward": {"rev-vdW-DF2_zero_point_change_to_the_top_eV": -0.01, "rev-vdW-DF2_prefactor_over_the_top_at_300_°C_per_s": "9.3e+12", "log10_rate_constant_per_s": {"rev-vdW-DF2": [6.0, 7.3, 8.2], "r²SCAN+rVV10": [5.0, 6.4, 7.4], "optB88-vdW": [6.3, 7.5, 8.4], "RPBE": [7.5, 8.5, 9.2], "range": [2.5, 2.1, 1.8], "range_without_RPBE": [1.3, 1.1, 1.0]}}, "from_the_gas": {"about": "Of an ideal gas that is trapped at every collision, and then either leaves or takes this step, on 15 sites a nm². It assumes a free way to where the path begins, which may be a ready hole in the layer, so the real chance may be orders of magnitude lower.", "collisions_per_site_and_s_at_10_Pa": [4300.0, 3900.0, 3600.0], "log10_chance_per_collision_if_the_way_in_is_free": {"rev-vdW-DF2": [0.0, 0.0, 0.0], "r²SCAN+rVV10": [0.0, 0.0, 0.0], "optB88-vdW": [0.0, 0.0, 0.0], "RPBE": [-24.7, -21.9, -19.8], "range": [24.7, 21.9, 19.8], "range_without_RPBE": [0.0, 0.0, 0.0]}}}, "in_rev-vdW-DF2": {"apart": {"Ru(acac)2(CO)2*": "Ru to 1 Ru; O to 1 Ru (×3); C to 1 Ru (×2); H to 1 Ru"}, "along_the_path": {"before": {"eV_against_the_top_on_the_structures_mesh": -0.65, "parting_Ru1–O15_Å": 2.15, "bonded": "Ru to 1 Ru; O to 1 Ru (×3); C to 1 Ru (×2); H to 1 Ru"}, "top": {"eV_against_the_top_on_the_structures_mesh": 0.0, "parting_Ru1–O15_Å": 2.2, "bonded": "Ru to 1 Ru; O to 1 Ru (×3); C to 1 Ru (×3)"}, "after": {"eV_against_the_top_on_the_structures_mesh": -0.11, "parting_Ru1–O15_Å": 2.25, "bonded": "Ru to 2 Ru; C to 1 Ru (×3); O to 2 Ru; O to 1 Ru (×2)"}}, "at_the_top": {"bonds_to_the_slab_Å": {"Ru1–Ru(s)": [2.74], "O7–Ru(s)": [2.11], "C8–Ru(s)": [2.24], "C10–Ru(s)": [2.46], "O15–Ru(s)": [2.11], "C32–Ru(s)": [1.96], "O33–Ru(s)": [2.3]}, "own_bonds_Å": {"C2–C6": 1.5, "C6–O7": 1.29, "C6–C8": 1.44, "C8–C10": 1.44, "C10–C11": 1.51, "Ru1–O15": 2.2, "C10–O15": 1.35, "C16–C20": 1.51, "Ru1–O21": 2.12, "C20–O21": 1.28, "C20–C22": 1.4, "C22–C24": 1.4, "C24–C25": 1.5, "Ru1–O29": 2.08, "C24–O29": 1.28, "Ru1–C30": 1.84, "C30–O31": 1.16, "Ru1–C32": 2.02, "C32–O33": 1.22}, "bader_charge_e": -0.69, "bader_charges_e": {"Ru1": 1.06, "C2": 0.0, "C6": 0.71, "O7": -1.08, "C8": -0.12, "C10": 0.55, "C11": -0.03, "O15": -1.08, "C16": 0.01, "C20": 0.75, "O21": -1.09, "C22": -0.06, "C24": 0.76, "C25": 0.02, "O29": -1.05, "C30": 0.94, "O31": -1.1, "C32": 0.63, "O33": -1.08}, "work_function_eV": {"the_layer_alone": 5.69, "with_it": 4.35}, "wavenumbers_cm-1": "53i 34 47 54 61 64 82 86 104 109 117 125 138 146 151 167 177 180 194 220 228 240 250 252 256 267 283 295 351 390 399 401 407 418 425 463 491 512 523 535 545 555 577 607 622 641 668 768 814 870 888 930 932 946 974 979 994 1001 1006 1013 1016 1129 1180 1191 1255 1266 1330 1338 1344 1344 1361 1368 1387 1412 1414 1419 1428 1430 1436 1443 1465 1511 1541 1561 1976 2553 2926 2947 2947 2948 3010 3011 3014 3038 3044 3053 3054 3054 3114", "to_the_nearest_spectators_Å": ["H12–O(l) 2.57", "H4–O(l) 2.61", "H9–O(l) 2.64"], "structure_Å": "Ru1 0.00 0.00 2.56; C2 4.68 -0.03 3.13; H3 4.37 -0.02 4.19; H4 5.53 -0.72 3.02; H5 4.98 0.99 2.86; C6 3.50 -0.47 2.31; O7 2.74 0.46 1.84; C8 3.21 -1.88 2.18; H9 4.00 -2.52 2.57; C10 1.94 -2.55 2.04; C11 1.91 -3.99 2.50; H12 1.32 -4.70 1.83; H13 1.29 -4.04 3.41; H14 2.90 -4.41 2.69; O15 0.72 -1.99 1.97; C16 2.57 -1.11 5.98; H17 2.93 -0.09 6.15; H18 3.38 -1.68 5.50; H19 2.34 -1.59 6.94; C20 1.36 -1.09 5.07; O21 1.45 -0.28 4.08; C22 0.30 -1.96 5.35; H23 0.41 -2.64 6.19; C24 -0.93 -1.96 4.67; C25 -1.99 -2.97 5.00; H26 -2.96 -2.47 5.12; H27 -2.09 -3.66 4.15; H28 -1.75 -3.54 5.91; O29 -1.27 -1.15 3.74; C30 -0.34 1.69 3.20; O31 -0.53 2.72 3.68; C32 -1.81 0.21 1.71; O33 -2.97 0.27 2.09; Ru(s) -0.90 0.24 -0.02; Ru(s) 1.80 0.25 -0.04; Ru(s) 3.15 -2.09 -0.05; Ru(s) 0.47 -2.08 -0.12; Ru(s) -3.60 0.24 -0.12; O(l) -0.81 -6.00 1.24; O(l) 7.28 -1.22 1.15; O(l) 5.94 -3.68 1.19"}}, "notes": ["On the clean face, the reactants are still whole on both sides of the saddle, so it only changes how they're bound.", "In RPBE the reactant lies above the free molecule at this structure, so barriers and rates from that state mean little there."], "doubts": ["The barrier to getting through the layer from the gas has no estimate here, and may be what limits this step."], "run_times": ["a search for a fragment's layers with the learned potential PET-MAD (137 atoms): 3,325 s on 16 vCPUs (AMD EPYC).", "anneals by molecular dynamics, and relaxations with a learned potential, and not DFT (108 atoms): 91 s on one shared H100.", "relaxations with a learned potential, and not DFT (108 atoms): 1 s on one shared H100.", "rev-vdW-DF2 relaxation of a slab in our DFT code, 4 runs (108 atoms): 76 to 169 s each on 16 vCPUs (AMD EPYC).", "rev-vdW-DF2 single point on a slab in our DFT code, with a search for lower electronic states, 3 runs (108 atoms): 48 to 780 s each on 16 vCPUs (AMD EPYC).", "a search for a fragment's poses with the learned potential PET-MAD (133 atoms): 1,183 s on 16 vCPUs (AMD EPYC).", "a search for a step's saddles with the learned potential PET-MAD, 4 runs (133 to 141 atoms): 2,497 to 5,831 s each on 16 vCPUs (AMD EPYC, Intel Xeon).", "a search for a fragment's poses among spectators with the learned potential PET-MAD (141 atoms): 571 s on 16 vCPUs (Intel Xeon).", "rev-vdW-DF2 search for a saddle and its ends in our DFT code, with the learned potential PET-MAD choosing the steps, 2 runs (141 atoms): 2,754 to 3,117 s each on 16 vCPUs (AMD EPYC, Intel Xeon).", "r²SCAN+rVV10 single point on a slab in our DFT code, with a search for lower electronic states, 2 runs (108 to 141 atoms): 284 to 535 s each on 16 vCPUs (AMD EPYC).", "optB88-vdW single point on a slab in our DFT code, with a search for lower electronic states, 2 runs (108 to 141 atoms): 93 to 186 s each on 16 vCPUs (AMD EPYC).", "RPBE single point on a slab in our DFT code, with a search for lower electronic states, 2 runs (108 to 141 atoms): 75 to 155 s each on 16 vCPUs (AMD EPYC, Intel Xeon).", "a run of our DFT code that needed more memory (141 atoms): 544 s on 16 vCPUs (Intel Xeon).", "rev-vdW-DF2 single point on a slab in our DFT code, with a search for lower electronic states (141 atoms): 448 s on 32 vCPUs (AMD EPYC).", "rev-vdW-DF2 force constants of an adsorbate by finite differences in our DFT code, 6 runs (141 atoms): 1,199 to 6,382 s each on 16 vCPUs (AMD EPYC, Intel Xeon)."]}